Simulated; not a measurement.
{"formula": "Co23B6", "space_group": "Fm-3m", "property": "pair of antisites", "of": {"defect": "B and Co on each other's sites", "ends_as": "another defect, in which an exchanged atom lies far from the site that it was given", "charge": 0}, "method": {"name": "r²SCAN supercell, relaxed in a fixed cell", "program": "dft", "known_error": "It wasn't checked against measurement; in our tests larger cells changed it by up to 0.52 eV, and may change it by more where the two atoms aren't neighbours or leave their sites."}, "notes": ["Those differ slightly, which adds to the error of any difference between the runs, and can by itself fail a check.", "Two nearby atoms of unlike elements, from among B and Co, were exchanged in a ferromagnetic supercell of 116 atoms that repeats every 10.4 Å, and all atoms were relaxed in the fixed cell.", "An element's sites are numbered in the order in which the structure lists them.", "The remaining notes are on the crystal's structure and ground state.", "r²SCAN puts the magnetic metals Cr, Fe and Co too low in energy beside many of their compounds, so one that has been made can seem unstable, most of all where that element is among its competing phases.", "r²SCAN can give a metal moments that are too large, or that the real one lacks, and can choose the wrong order."], "caution": "Some of these results are doubtful; see the notes after them.", "values": {"energy_to_exchange_two_nearby_atoms_eV": 1.26}, "structure": {"cell": {"a": 10.373}, "sites": [["Co", "4a", 0, 0, 0], ["Co", "8c", 0.25, 0.25, 0.25], ["Co", "32f", 0.3798, 0.3798, 0.3798], ["Co", "48h", 0, 0.1706, 0.1706], ["B", "24e", 0.2759, 0, 0]], "relaxed_in": "r²SCAN", "starting_structure": "a measured one from the Crystallography Open Database"}, "ground_state": {"method": "r²SCAN", "program": "dft", "energy_above_hull_meV_per_atom": 34, "magnetic_order": "ferromagnetic"}, "notes_on_the_results": {"notes": ["The cheapest pair that stays exchanged is B–Co2 (3.68 Å), whose exchange takes 1.26 eV.", "The exchanged Co ends 1.7 Å and the exchanged B ends 1.2 Å from the site that it was given, so the energy is that of what the swap turns into, and not of a plain pair of antisites. The distances that shorten by 0.4 Å or more, to under 3.6 Å, are 1 B–Co from 2.33 to 1.90 Å, 3 B–Co from 2.84 to 2.00 Å, 1 Co–Co from 3.98 to 2.41 Å, 2 B–Co from 3.29 to 2.09 Å, 3 Co–Co from 3.81 to 2.53 Å, 2 Co–Co from 3.46 to 2.79 Å and 15 more, which may include new bonds. In all, 1 B and 2 Co move by 1.2 to 1.7 Å.", "The exchanged atoms' moments: Co +1.8 μB, against +2.2 on its own site. Each is counted in a sphere whose size follows the atom's shortest bond, so part of a change can come from that. It changes the crystal's net moment by +0.74 μB.", "A learned potential (PET-OMat) gave DFT its first guesses, and found no other low minimum by pushing the atoms around this pair, leaving aside any in which it goes back. Also relaxed: B–Co3 (4.44 Å), 2.78 eV higher; B–Co3 (3.98 Å), 2.93 eV higher. The calculation didn't finish for a start with other spins, which might be lower. B–Co3 (2.07 Å) doesn't count, since on relaxing one of the two atoms goes back to its own site. Further pairs were relaxed only with that potential, which puts B–Co4 (2.08 Å) and B–Co1 (2.86 Å) higher, though it can misrank them."]}, "run_times": {"this_property": ["Choice of a supercell, 2 runs: 1 s each on 16 vCPUs (AMD EPYC).", "The learned potential PET-OMat, relaxations of a supercell with an antisite pair, 2 runs (116 atoms): 62 s (2 defect positions) and 92 s (4 defect positions) on 16 vCPUs (AMD EPYC).", "r²SCAN relaxation in a fixed cell, 4 runs (116 atoms, 3×3×3 k-mesh, spin-polarised): from 9.6 min (4 steps) to 26 min (10 steps) on 16 vCPUs (AMD EPYC), summing to 72 min.", "r²SCAN single point, with its SCF unconverged, 2 runs (116 atoms, 3×3×3 k-mesh, spin-polarised): 2.3 to 5.2 h each on 16 vCPUs (AMD EPYC).", "r²SCAN single point, out of memory (116 atoms, 3×3×3 k-mesh, spin-polarised): 9 s on 32 vCPUs (AMD EPYC).", "r²SCAN single point, 3 runs (116 atoms, 3×3×3 k-mesh, spin-polarised): 82 min to 4.0 h each on 16 vCPUs (AMD EPYC), summing to 7.8 h.", "r²SCAN single point (29 atoms, 8×8×8 k-mesh, spin-polarised): 36 s on 16 vCPUs (AMD EPYC).", "r²SCAN single point (29 atoms, 108 k-points, spin-polarised): 38 s on 4 vCPUs (AMD EPYC).", "r²SCAN single point, 3 runs (116 atoms, 128 k-points, spin-polarised): 19 to 24 min each on 32 vCPUs, summing to 61 min.", "r²SCAN relaxation in a fixed cell (116 atoms, 3×3×3 k-mesh, spin-polarised, 6 steps): 9.7 h on 16 vCPUs (AMD EPYC).", "r²SCAN relaxation in a fixed cell (116 atoms, 3×3×3 k-mesh, spin-polarised, 5 steps): 14 min on 16 vCPUs (AMD EPYC).", "Together these used 457 vCPU-hours.", "Its runs, timed or not, include those on the perfect crystal."]}}